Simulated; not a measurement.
{"material": "amorphous In₅₇Ga₂₄Sn₁₉ oxide", "family": "amorphous oxide semiconductors", "design": {"base": "In", "second": "Sn", "second_percent": 19, "third": "Ga", "third_percent": 24, "fourth": null, "fourth_percent": 0}, "nominal_atomic_percent": {"Ga": 9.25, "In": 21.97, "O": 61.46, "Sn": 7.32}, "method": "One cell of this glass, which learned potentials quenched from the melt and DFT then relaxed. One cell's values scatter about the glass's. Springs kept the hot anions from pairing. So fast a quench leaves more disorder than a real glass has, and the composition may really crystallise or unmix. VASP then calculated the cells in r²SCAN+rVV10 at one k-point, without spin. A cell counts as relaxed if no force is over 0.15 eV/Å. A learned potential proposes how the ions follow a strain or a field, and directions in which it slides are pinned. That can leave one cell's modulus a fifth too high. The moduli are Voigt's averages, an upper bound. Neighbours are counted within 1.32 times the cation's usual distance to its three nearest anions, and their means are over the cations. The mean bond length averages each kind of bond's median. The formation energy is from the elements' crystals and molecules, whose runs had their own cutoff and k-meshes, with no correction. The electrons' responses are plain r²SCAN's. ε∞ is from our DFT code, by perturbation theory on a 3×3×3 mesh, with the cells as VASP had relaxed them. The ions' part of κ is VASP's, with Born charges from a finite field at one k-point. The spectrum is VASP's, of independent electrons on a 3×3×3 mesh, with the empty bands raised by HSE06's shift. Tauc's line is fitted where α is 30,000 to 200,000 per cm, and no gap is given where it ends well below the cells' lowest transitions. The index is at 633 nm, from our DFT code's ε∞, with that spectrum's dispersion.", "check_against_measurements": {"summary": "Against measurements on dense films and bulk glasses of oxides and oxynitrides, this method's mean error, and its root-mean-square error in a change, were: density 1% low and 5% (45 cases); Young's modulus 18% low and 21% (29 cases); index 1% high and 3% (34 cases); dielectric constant κ 3% low and 37% (76 cases); Tauc gap 13% low and 23% (31 cases, and 1 with no value). Over amorphous materials of all sorts, they were 1% high and 2% for 50 bond lengths, and 1% high and 13% for 53 coordination numbers. No formation energy or thermal conductivity was compared. Those cases had ε∞ from VASP's finite field at one k-point, so the index and κ with our DFT code's ε∞ haven't been compared with measurements.", "properties": {"density": {"bar": "met", "least_change_taken_as_resolved": "12%"}, "Young's modulus": {"bar": "missed, with an error in a change of 21% (23% among films), against a bar of 11% and 64% for predicting no change", "least_change_taken_as_resolved": "26%"}, "refractive index": {"bar": "missed, with an error in a change of 4.1% among films, against a bar of 3.5% and 19% for predicting no change", "least_change_taken_as_resolved": "7%"}, "dielectric constant κ": {"bar": "missed, with an error in a change of 37% (45% among films), against a bar of 15% and 90% for predicting no change", "least_change_taken_as_resolved": "57%"}, "mean bond length": {"bar": "missed, with an error in a change of 2.7% among films, against a bar of 2% and 22% for predicting no change", "least_change_taken_as_resolved": "4%"}, "mean coordination number": {"bar": "missed, with an error in a change of 13% (15% among films), against a bar of 10% and 69% for predicting no change", "least_change_taken_as_resolved": "17%"}}}, "atoms_in_the_cell": {"Ga": 9, "In": 23, "O": 62, "Sn": 7}, "density_g_per_cm3": 6.626, "youngs_modulus_gpa": 110.647, "mean_coordination": 5.538, "mean_bond_length_angstrom": 2.09, "formation_energy_ev_per_atom": -1.835, "static_dielectric_constant": 16.055, "refractive_index": 2.132, "bulk_modulus_gpa": 120.029, "shear_modulus_gpa": 41.091, "electronic_dielectric_constant": 4.314, "hse06_gap_between_levels_at_gamma_ev": 2.465, "failures": [], "structure_from_the_learned_potential": {"cubic_cell_side_angstrom": 10.863, "positions_angstrom": {"Ga": [[6.148, 9.303, 0.707], [4.592, 0.79, 10.497], [5.5, 2.005, 5.336], [9.894, 6.555, 3.824], [9.361, 9.332, 10.732], [1.597, 4.697, 2.807], [2.553, 2.196, 3.693], [5.229, 4.378, 10.665], [0.561, 8.664, 2.086]], "In": [[3.631, 7.036, 1.433], [2.194, 7.646, 4.742], [10.524, 9.789, 7.615], [7.788, 4.272, 4.914], [7.567, 0.161, 2.989], [2.238, 2.877, 0.511], [7.568, 3.727, 8.362], [0.325, 3.41, 5.21], [3.554, 10.418, 2.365], [0.236, 2.582, 8.636], [5.26, 6.273, 7.472], [2.625, 5.505, 9.137], [0.221, 10.472, 4.513], [7.415, 6.909, 2.358], [1.657, 10.797, 9.922], [3.801, 2.705, 8.325], [8.236, 3.644, 1.392], [2.637, 0.396, 6.619], [10.583, 6.024, 7.411], [4.282, 5.223, 4.327], [5.931, 9.603, 7.874], [10.652, 1.006, 1.551], [5.417, 8.34, 4.362]], "O": [[4.313, 8.921, 1.044], [6.264, 5.183, 9.349], [8.916, 5.219, 0.136], [6.612, 8.815, 5.957], [6.841, 7.5, 0.431], [0.112, 5.02, 3.809], [8.276, 5.07, 3.018], [3.792, 7.254, 8.689], [2.925, 0.592, 0.618], [4.186, 1.263, 3.723], [6.831, 7.632, 8.242], [3.56, 9.055, 3.944], [0.408, 4.031, 7.144], [5.382, 6.639, 3.006], [3.996, 9.6, 7.017], [1.467, 9.515, 6.11], [8.326, 7.645, 4.121], [4.076, 1.876, 6.437], [1.121, 2.403, 2.473], [9.019, 1.932, 0.497], [6.803, 0.729, 5.001], [2.408, 3.904, 4.464], [9.347, 5.808, 5.601], [6.517, 9.266, 2.668], [5.747, 10.25, 9.923], [3.511, 3.357, 2.174], [4.147, 6.891, 5.61], [2.05, 3.467, 9.298], [9.067, 2.182, 8.226], [7.322, 2.218, 2.761], [1.057, 4.703, 1.034], [0.65, 1.67, 10.562], [9.868, 7.231, 1.923], [1.596, 6.837, 6.665], [7.885, 10.25, 0.535], [7.257, 0.332, 7.864], [0.318, 8.092, 3.94], [9.213, 2.691, 5.168], [1.42, 10.265, 2.776], [6.763, 2.448, 9.79], [9.62, 7.966, 7.165], [8.66, 5.475, 8.234], [5.566, 3.582, 4.252], [5.422, 0.758, 1.37], [9.49, 7.648, 10.109], [9.616, 10.721, 5.998], [6.163, 4.152, 1.328], [0.661, 6.038, 9.336], [6.665, 5.814, 5.957], [6.893, 2.93, 6.51], [1.524, 7.497, 1.003], [9.608, 0.098, 3.099], [2.721, 6.189, 3.175], [9.49, 10.488, 9.298], [3.781, 5.49, 0.068], [4.027, 4.641, 7.757], [1.257, 9.039, 8.911], [1.423, 1.401, 5.048], [4.32, 2.76, 10.427], [3.492, 0.701, 8.9], [0.968, 0.742, 7.912], [0.036, 9.863, 0.687]], "Sn": [[5.365, 2.555, 2.348], [8.27, 1.288, 6.357], [8.018, 0.925, 9.791], [2.557, 8.329, 7.601], [7.812, 6.556, 9.745], [8.015, 7.363, 6.146], [10.772, 6.258, 0.327]]}}, "structure_relaxed_by_dft": {"cubic_cell_side_angstrom": 10.846, "positions_angstrom": {"Ga": [[6.132, 9.275, 0.697], [4.592, 0.798, 10.485], [5.489, 1.985, 5.317], [9.872, 6.536, 3.807], [9.35, 9.32, 10.736], [1.606, 4.668, 2.8], [2.551, 2.187, 3.71], [5.231, 4.376, 10.641], [0.56, 8.657, 2.087]], "In": [[3.622, 7.021, 1.438], [2.182, 7.637, 4.741], [10.503, 9.772, 7.621], [7.768, 4.264, 4.897], [7.552, 0.156, 2.95], [2.241, 2.89, 0.498], [7.553, 3.719, 8.327], [0.318, 3.399, 5.198], [3.554, 10.4, 2.364], [0.225, 2.576, 8.63], [5.262, 6.268, 7.468], [2.619, 5.492, 9.11], [0.21, 10.442, 4.509], [7.386, 6.912, 2.358], [1.65, 10.775, 9.934], [3.823, 2.698, 8.313], [8.247, 3.648, 1.405], [2.619, 0.394, 6.621], [10.571, 6.011, 7.392], [4.266, 5.221, 4.342], [5.915, 9.588, 7.855], [10.626, 1.031, 1.548], [5.41, 8.329, 4.364]], "O": [[4.287, 8.912, 1.01], [6.266, 5.181, 9.327], [8.906, 5.219, 0.137], [6.599, 8.803, 5.955], [6.837, 7.484, 0.42], [0.102, 4.991, 3.783], [8.272, 5.083, 3.013], [3.8, 7.247, 8.694], [2.926, 0.609, 0.637], [4.189, 1.256, 3.724], [6.835, 7.631, 8.235], [3.551, 9.027, 3.923], [0.384, 4.012, 7.131], [5.363, 6.615, 3.003], [3.989, 9.586, 6.999], [1.461, 9.487, 6.102], [8.309, 7.651, 4.112], [4.069, 1.861, 6.433], [1.11, 2.426, 2.49], [8.981, 1.936, 0.476], [6.795, 0.703, 4.973], [2.419, 3.898, 4.49], [9.336, 5.792, 5.587], [6.487, 9.235, 2.658], [5.784, 10.262, 9.903], [3.504, 3.361, 2.181], [4.146, 6.892, 5.621], [2.056, 3.454, 9.261], [9.044, 2.173, 8.21], [7.328, 2.228, 2.767], [1.047, 4.692, 1.018], [0.648, 1.682, 10.555], [9.853, 7.245, 1.91], [1.606, 6.811, 6.666], [7.878, 10.237, 0.573], [7.249, 0.32, 7.834], [0.307, 8.076, 3.944], [9.195, 2.689, 5.156], [1.426, 10.256, 2.785], [6.705, 2.429, 9.73], [9.616, 7.956, 7.149], [8.658, 5.461, 8.218], [5.556, 3.584, 4.243], [5.433, 0.767, 1.382], [9.488, 7.642, 10.08], [9.601, 10.702, 5.994], [6.176, 4.149, 1.32], [0.656, 6.021, 9.316], [6.659, 5.804, 5.947], [6.87, 2.915, 6.488], [1.525, 7.489, 0.995], [9.594, 0.089, 3.084], [2.704, 6.182, 3.178], [9.457, 10.47, 9.293], [3.767, 5.474, 0.066], [4.034, 4.634, 7.735], [1.262, 9.018, 8.916], [1.409, 1.389, 5.056], [4.307, 2.758, 10.422], [3.49, 0.687, 8.891], [0.955, 0.733, 7.915], [0.056, 9.872, 0.681]], "Sn": [[5.368, 2.568, 2.35], [8.255, 1.28, 6.334], [7.969, 0.91, 9.766], [2.559, 8.313, 7.602], [7.813, 6.55, 9.72], [8.009, 7.357, 6.134], [10.759, 6.257, 0.322]]}}, "run_times": ["r²SCAN response to a field in our DFT code, 4 runs (96 to 101 atoms): 26 to 31 s each on one H100."]}